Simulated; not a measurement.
{"formula": "Tl2InSnBr5", "space_group": "Cmc2_1", "property": "electric field gradients and quadrupole couplings", "method": {"name": "r²SCAN+rVV10", "program": "dft", "known_error": "In our tests on 74 crystals, 83 quadrupole couplings of various elements lay typically 10% from the measured ones, and within 25% four times in five, though small ones can be far off."}, "notes": ["The gradients are for atoms at rest. Vzz is the tensor's principal value of largest size. A coupling is the size of eQVzz/h, for the isotope's tabulated quadrupole moment Q (Stone, IAEA, INDC(NDS)-0833, 2021). A site's number counts its element's sites in the structure's order.", "Spin–orbit coupling is left out, which can move the gradients at and beside Tl, In and Sn. In our tests it moved some heavy elements' by next to nothing, and Bi's in Bi₂Se₃ by over half.", "We haven't compared a gradient at Tl1 and Tl2 with measurement, so the known error doesn't cover it.", "The remaining notes are on the crystal's structure and ground state.", "Without spin–orbit coupling, the gap in r²SCAN+rVV10 of a halide of Tl or Pb is typically about 10% too narrow.", "With spin–orbit coupling a gap in r²SCAN+rVV10 is usually too narrow, so it needn't be nearer the real one than the gap without."], "caution": "Some of these results are doubtful; see the notes after them.", "structure": {"cell": {"a": 4.231, "b": 19.301, "c": 15.565}, "sites": [["Tl", "4a", 0, 0.0735, 0], ["Tl", "4a", 0, 0.1341, 0.3465], ["In", "4a", 0, 0.4478, 0.1984], ["Sn", "4a", 0, 0.2417, 0.5964], ["Br", "4a", 0, 0.095, 0.5576], ["Br", "4a", 0, 0.247, -0.0434], ["Br", "4a", 0, 0.2826, 0.2263], ["Br", "4a", 0, 0.3903, 0.6627], ["Br", "4a", 0, 0.4931, 0.885]], "relaxed_in": "r²SCAN+rVV10", "starting_structure": "a calculated one from the Alexandria database"}, "values": {"sites": {"Tl1": {"Vzz_1e21_V_per_m2": 8.42, "asymmetry": 0.85}, "Tl2": {"Vzz_1e21_V_per_m2": -6.04, "asymmetry": 0.01}, "In": {"Vzz_1e21_V_per_m2": -4.82, "asymmetry": 0.88, "isotope": "115In", "quadrupole_coupling_size_MHz": 89.9, "highest_NQR_line_MHz": 14.0}, "Sn": {"Vzz_1e21_V_per_m2": -2.15, "asymmetry": 0.25}, "Br1": {"Vzz_1e21_V_per_m2": 12.7, "asymmetry": 0.68, "Vzz_axis": "towards a neighbouring Sn", "isotope": "79Br", "quadrupole_coupling_size_MHz": 94.9, "highest_NQR_line_MHz": 51.0}, "Br2": {"Vzz_1e21_V_per_m2": -8.31, "asymmetry": 0.35, "Vzz_axis": "at 77° to its shortest bond (to Sn)", "isotope": "79Br", "quadrupole_coupling_size_MHz": 62.0, "highest_NQR_line_MHz": 31.6}, "Br3": {"Vzz_1e21_V_per_m2": -8.11, "asymmetry": 0.09, "Vzz_axis": "towards a neighbouring In", "isotope": "79Br", "quadrupole_coupling_size_MHz": 60.5, "highest_NQR_line_MHz": 30.3}, "Br4": {"Vzz_1e21_V_per_m2": 9.86, "asymmetry": 0.61, "Vzz_axis": "along its bonds to In and Sn", "isotope": "79Br", "quadrupole_coupling_size_MHz": 73.6, "highest_NQR_line_MHz": 39.0}, "Br5": {"Vzz_1e21_V_per_m2": -5.61, "asymmetry": 0.71, "Vzz_axis": "at 12° to its shortest bond (to In)", "isotope": "79Br", "quadrupole_coupling_size_MHz": 41.9, "highest_NQR_line_MHz": 22.6}}}, "ground_state": {"method": "r²SCAN+rVV10", "program": "dft", "energy_above_hull_meV_per_atom": 90, "magnetic_order": "none"}, "notes_on_the_results": {"notes": ["By Löwdin's projections, Br1's p orbital along the axis of Vzz holds 1.69 electrons, and the two across it 1.81 each on average; Br2's p orbital along the axis of Vzz holds 1.84 electrons, and the two across it 1.76 each on average; Br4's p orbital along the axis of Vzz holds 1.72 electrons, and the two across it 1.82 each on average. These counts move charge from anions to cations, so they compare only between sites with like neighbours, and to about 0.03 electron. In our tests an imbalance of under 0.2 electron followed the gradient poorly.", "Where the asymmetry is near 1, Vzz's sign and axis say little.", "The remaining notes are on the crystal's structure and ground state.", "The crystal's relaxation moved far from the starting structure."]}, "run_times": {"this_property": ["r²SCAN+rVV10 single point with electric field gradients (18 atoms, 80 k-points): 24 s on 16 vCPUs (Intel Xeon).", "r²SCAN+rVV10 single point (18 atoms, 80 k-points): 15 s on 16 vCPUs (AMD EPYC).", "Together these used 10 vCPU-minutes."]}}